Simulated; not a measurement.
{"material": "Ti(0001) on Ga-ended Ti₂GaC(0001) (211 MAX structure)", "family": "metal films on ceramics with which they would react", "design": {"metal": "Ti(0001)", "substrate": "Ti2GaC(0001):Ga"}, "interface": "Ti(0001) on Ga-ended Ti₂GaC(0001) (211 MAX structure)", "metal_structure": "hcp", "model": "A clean film on a clean face, at 0 K. It is strained to a common cell with at least six of its atoms to a layer, and never to a smaller one or a multiple of that, even where the two lattices match, so it usually meets the face at many different sites. The work of adhesion is the work to part them, or twice the metal's surface energy if that is less. The contact angle follows from it by the Young–Dupré equation.", "method": "r²SCAN+rVV10 with PAW at 450 eV, in the DFT code. The learned potential PET-MAD searched for the face's reconstruction and the film's placing, and DFT relaxed the lowest that it found, with the ceramic's lower half held and the film's outer layers rigid. There is no dipole correction. The metal's surface energy is for the film's own strain, by r²SCAN+rVV10, with its own PAW datasets and a smooth cutoff centred on 360 eV. The crystal was strained in the plane as the film is, and its planes' spacing was relaxed. A slab of eight such planes, with one cell in the plane and so no room to reconstruct, was relaxed, and counted from that crystal. With no strain that method gives 2.40 J/m², against 2.40 at 450 eV in the DFT code. Each material's crystal, the ceramic's surface energy and an insulator's band edges were calculated once beforehand, and aren't among this design's timed runs. The crystals and edges are from the DFT code, and a surface energy whose method isn't given above is from the DFT code.", "check_against_measurements": {"summary": "This method failed its check. On 45 pairs that would react, changes in the work of adhesion were 1.3 J/m² from those of liquid drops, mostly read at second hand, where 0.45 was allowed and predicting none gives 0.94. Under half of the large changes had the right sign. The drops' works were divided by 0.78, for temperature. A real drop lies on the products of its reaction, while this film lies on the unreacted crystal. The angle was not scored, and the height and any barrier are unchecked.", "properties": {}}, "warnings": ["This face's ending names its highest atoms, or an ionic crystal's highest cation, which needn't make up its whole outer plane."], "caution": "Some of these results are doubtful; see the notes after them.", "work_of_adhesion_J_per_m2": 3.94, "work_to_part_J_per_m2": 3.94, "work_to_part_before_sides_relax_J_per_m2": 4.18, "work_to_part_by_PET_MAD_J_per_m2": 3.71, "given_back_as_sides_relax_J_per_m2": {"film": 0.1, "ceramic": 0.14}, "contact_angle_degrees": 42, "metal_surface_energy_J_per_m2": 2.26, "ceramic_surface_energy_mean_of_both_faces_J_per_m2": 2.48, "first_layer_above_highest_ceramic_atom_angstrom": 2.19, "first_layer_to_nearest_ceramic_atom": {"Ti–Ti": {"least_angstrom": 4.47, "mean_angstrom": 4.52, "film_atoms": 7, "film_atoms_near_the_least": 7, "near_means_within_angstrom": 0.35}, "Ti–C": {"least_angstrom": 5.56, "mean_angstrom": 5.66, "film_atoms": 7, "film_atoms_near_the_least": 7, "near_means_within_angstrom": 0.35}, "Ti–Ga": {"least_angstrom": 2.63, "mean_angstrom": 2.68, "film_atoms": 7, "film_atoms_near_the_least": 7, "near_means_within_angstrom": 0.35}}, "in_the_top_angstrom_of_a_cell_of_the_bare_face": "1 Ga", "area_angstrom2": 56.8, "film_principal_strains": [0.0455, 0.0455], "angle_as_laid_between_film_shortest_in_plane_bond_and_face_shortest_repeat_degrees": 21.8, "k_mesh": [4, 4, 1], "crystals": ["Ti₂GaC is indexed in P63/mmc, with a = 3.061 Å, c = 13.313 Å, as DFT relaxed it. It started from the Materials Project's entry mp-12537, which PET-MAD relaxed first."], "structure_relaxed_by_PET_MAD": {"cell_angstrom": [[-7.653, 2.651, 0.0], [1.531, -7.953, 0.0], [0.0, 0.0, 31.125]], "elements": ["Ti", "Ti", "Ti", "Ti", "Ti", "Ti", "Ti", "C", "C", "C", "C", "C", "C", "C", "Ti", "Ti", "Ti", "Ti", "Ti", "Ti", "Ti", "Ga", "Ga", "Ga", "Ga", "Ga", "Ga", "Ga", "Ti", "Ti", "Ti", "Ti", "Ti", "Ti", "Ti", "C", "C", "C", "C", "C", "C", "C", "Ti", "Ti", "Ti", "Ti", "Ti", "Ti", "Ti", "Ga", "Ga", "Ga", "Ga", "Ga", "Ga", "Ga", "Ti", "Ti", "Ti", "Ti", "Ti", "Ti", "Ti", "Ti", "Ti", "Ti", "Ti", "Ti", "Ti", "Ti", "Ti", "Ti", "Ti", "Ti", "Ti", "Ti", "Ti", "Ti", "Ti", "Ti", "Ti", "Ti", "Ti", "Ti"], "positions_angstrom": [[-1.531, -4.419, 5.5], [-3.062, -1.768, 5.5], [-4.592, 0.883, 5.5], [-6.123, -1.768, 5.5], [-0.001, -1.768, 5.5], [-0.001, -7.07, 5.5], [-4.592, -4.419, 5.5], [-3.062, -5.303, 6.615], [-4.593, -2.652, 6.615], [-6.124, -0.0, 6.615], [-0.001, -5.303, 6.615], [-1.532, -2.652, 6.615], [-3.062, -0.0, 6.615], [-0.001, -0.0, 6.615], [-3.062, -3.535, 7.781], [-4.593, -0.884, 7.781], [-6.124, 1.767, 7.781], [-0.001, -3.535, 7.781], [-1.532, -0.884, 7.781], [-1.532, -6.186, 7.781], [-6.124, -3.535, 7.781], [-1.531, -4.418, 9.956], [-3.061, -1.767, 9.956], [-4.592, 0.884, 9.956], [-6.122, -1.767, 9.956], [0.0, -1.767, 9.956], [0.0, -7.07, 9.956], [-4.592, -4.418, 9.956], [-3.08, -3.535, 12.157], [-4.576, -0.899, 12.158], [-6.113, 1.77, 12.134], [0.001, -3.538, 12.133], [-1.53, -0.876, 12.132], [-1.528, -6.183, 12.143], [-6.11, -3.512, 12.158], [-3.083, -5.312, 13.297], [-4.587, -2.65, 13.346], [-6.109, -0.002, 13.253], [0.007, -5.273, 13.296], [-1.534, -2.656, 13.254], [-3.035, -0.015, 13.296], [-7.652, 2.661, 13.253], [-1.577, -4.433, 14.417], [-2.997, -1.787, 14.473], [-4.549, 0.852, 14.418], [-6.129, -1.701, 14.474], [0.004, -1.766, 14.376], [0.013, -7.015, 14.415], [-4.638, -4.454, 14.473], [-3.319, -3.632, 16.696], [-4.361, -1.058, 16.698], [-6.062, 0.881, 16.62], [-0.779, -3.15, 16.617], [-0.793, -0.386, 16.614], [-1.519, -6.188, 16.635], [-6.071, -3.25, 16.702], [-7.494, -3.971, 18.827], [-8.092, -6.879, 18.689], [-4.95, -5.43, 18.678], [-8.109, -9.82, 18.82], [-5.286, -8.88, 18.7], [-10.394, -4.768, 18.825], [-3.046, -10.595, 18.952], [-8.569, -5.232, 21.001], [-8.884, -8.218, 21.047], [-6.108, -7.045, 20.87], [-10.96, -3.197, 20.999], [-6.475, -10.105, 21.004], [-3.72, -8.894, 21.05], [-5.717, -4.072, 21.046], [-7.411, -3.777, 23.312], [-7.848, -6.807, 23.312], [-5.006, -5.671, 23.312], [-8.285, -9.836, 23.312], [-5.443, -8.7, 23.312], [-10.253, -4.913, 23.312], [-3.038, -10.594, 23.312], [-8.504, -5.166, 25.625], [-8.941, -8.195, 25.625], [-6.099, -7.059, 25.625], [-10.909, -3.272, 25.625], [-6.536, -10.089, 25.625], [-3.694, -8.953, 25.625], [-5.662, -4.029, 25.625]]}, "structure_relaxed_by_DFT": {"cell_angstrom": [[-7.653, 2.651, 0.0], [1.531, -7.953, 0.0], [0.0, 0.0, 31.125]], "elements": ["Ti", "Ti", "Ti", "Ti", "Ti", "Ti", "Ti", "C", "C", "C", "C", "C", "C", "C", "Ti", "Ti", "Ti", "Ti", "Ti", "Ti", "Ti", "Ga", "Ga", "Ga", "Ga", "Ga", "Ga", "Ga", "Ti", "Ti", "Ti", "Ti", "Ti", "Ti", "Ti", "C", "C", "C", "C", "C", "C", "C", "Ti", "Ti", "Ti", "Ti", "Ti", "Ti", "Ti", "Ga", "Ga", "Ga", "Ga", "Ga", "Ga", "Ga", "Ti", "Ti", "Ti", "Ti", "Ti", "Ti", "Ti", "Ti", "Ti", "Ti", "Ti", "Ti", "Ti", "Ti", "Ti", "Ti", "Ti", "Ti", "Ti", "Ti", "Ti", "Ti", "Ti", "Ti", "Ti", "Ti", "Ti", "Ti"], "positions_angstrom": [[-1.531, -4.419, 5.5], [-3.062, -1.768, 5.5], [-4.592, 0.883, 5.5], [-6.123, -1.768, 5.5], [-0.001, -1.768, 5.5], [-0.001, -7.07, 5.5], [-4.592, -4.419, 5.5], [-3.062, -5.303, 6.615], [-4.593, -2.652, 6.615], [-6.124, -0.0, 6.615], [-0.001, -5.303, 6.615], [-1.532, -2.652, 6.615], [-3.062, -0.0, 6.615], [-0.001, -0.0, 6.615], [-3.062, -3.535, 7.781], [-4.593, -0.884, 7.781], [-6.124, 1.767, 7.781], [-0.001, -3.535, 7.781], [-1.532, -0.884, 7.781], [-1.532, -6.186, 7.781], [-6.124, -3.535, 7.781], [-1.531, -4.418, 9.956], [-3.061, -1.767, 9.956], [-4.592, 0.884, 9.956], [-6.122, -1.767, 9.956], [0.0, -1.767, 9.956], [0.0, -7.07, 9.956], [-4.592, -4.418, 9.956], [-3.078, -3.538, 12.15], [-4.579, -0.898, 12.15], [-6.119, 1.766, 12.14], [-0.001, -3.536, 12.139], [-1.528, -0.882, 12.14], [-1.528, -6.186, 12.137], [-6.114, -3.518, 12.15], [-3.08, -5.313, 13.29], [-4.59, -2.65, 13.324], [-6.116, 0.003, 13.265], [0.003, -5.278, 13.291], [-1.529, -2.656, 13.266], [-3.04, -0.012, 13.291], [-7.655, 2.654, 13.265], [-1.571, -4.428, 14.415], [-3.021, -1.787, 14.454], [-4.559, 0.853, 14.414], [-6.123, -1.722, 14.454], [0.002, -1.767, 14.413], [0.014, -7.027, 14.415], [-4.627, -4.441, 14.455], [-3.278, -3.678, 16.641], [-4.347, -1.002, 16.64], [-5.988, 1.042, 16.645], [-0.68, -3.297, 16.642], [-0.947, -0.396, 16.644], [-1.524, -6.185, 16.621], [-6.123, -3.26, 16.642], [-7.476, -3.907, 18.858], [-7.979, -6.923, 18.795], [-5.045, -5.507, 18.804], [-8.16, -9.827, 18.859], [-5.297, -8.762, 18.798], [-10.35, -4.808, 18.859], [-3.046, -10.593, 18.882], [-8.532, -5.208, 21.006], [-8.95, -8.224, 21.043], [-6.106, -7.057, 20.944], [-10.939, -3.24, 21.013], [-6.502, -10.087, 21.008], [-3.676, -8.941, 21.046], [-5.689, -4.012, 21.045], [-7.412, -3.774, 23.31], [-7.85, -6.804, 23.31], [-5.007, -5.668, 23.31], [-8.287, -9.834, 23.31], [-5.445, -8.698, 23.31], [-10.255, -4.911, 23.31], [-3.039, -10.592, 23.31], [-8.506, -5.163, 25.624], [-8.943, -8.193, 25.624], [-6.101, -7.057, 25.624], [-10.911, -3.27, 25.624], [-6.538, -10.086, 25.624], [-3.695, -8.95, 25.624], [-5.663, -4.027, 25.624]]}, "notes_on_the_results": {"warnings": ["To fit the cell, the film's area is enlarged by over 5%. The metal's surface energy is that strained film's. The comparison with measurements used unstrained ones, so it doesn't test this one.", "The work to part, the contact angle and any cap on the work of adhesion are the strained film's too. A thick film or a drop would shed the strain, and its values would need a less strained cell.", "By PET-MAD's energies of known phases, these two would react, by 0.04 eV an atom. This is their contact before any new phase has grown."]}, "run_times": ["search of a film's placings with PET-MAD (84 atoms): 41 s on 16 vCPUs (Intel Xeon).", "r²SCAN+rVV10 relaxation of a slab, 5 runs (28 to 84 atoms): 26 to 309 s each on 16 vCPUs (AMD EPYC).", "r²SCAN+rVV10 relaxation of a metal's crystal and slab, 2 runs (8 atoms): 24 to 34 s each on 16 vCPUs (Intel Xeon)."]}